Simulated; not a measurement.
{"material": "amorphous SiO₂/largely crystalline HfO₂ with an oxide layer of 50% La and 50% Sm", "family": "dipole layers between amorphous silica and largely crystalline hafnia", "design": {"dopant": "La", "codopant": "Sm", "share": 50}, "added_cations_1e14_per_cm2": {"La": 3.63, "Sm": 3.63}, "method": "Learned potentials made this structure. NEP89 quenched the two films, and PET-MAD relaxed them, and then, with every mass set to 25 u, melted the middle of the stack at 5000 K, held it at 3200 K for 4.5 ps, cooled it to 1400 K in 9 ps and then to 100 K, and relaxed it. r²SCAN in our DFT code at 500 eV (PAW, Γ point, dipole correction) then relaxed it for up to 12 steps, towards 0.12 eV/Å. Atoms tagged 0 stayed where the potentials put them, and those tagged 2 moved as one body. The undoped stacks' and crystalline oxides' values were calculated beforehand in our DFT code, with the same PAW files. A threshold shift is the vacuum step of a blank, which is the same stack with a layer of HfO₂, less this stack's. The learned potential is poor for open 4f shells, so it melted Y in place of Sm, and only the DFT relaxation tells the two apart. There Sm is trivalent, with its 4f electrons held in the core, so their levels are left out of the gap.", "check_against_measurements": "This method missed its check: for six elements, differences between mean shifts were 0.32 V off, where 0.25 was allowed and predicting no change gives 0.44. That supports a large change's direction, and not its size. The other quantities are unchecked. No measured shift was compared for Sm.", "limits": "There is no silicon channel, gate metal or fixed charge, and the layer was put at the interface by hand. The potentials have no explicit long-range electrostatics. PET-MAD's energies favour large dipoles more than r²SCAN's do, so it probably exaggerates differences between layers. The slab's free faces can set its gap. The melt's height is fixed by an assumed volume for each oxide, which the added thickness mostly repeats.", "note": "This is one small glass. Its step scatters from glass to glass by 0.6 to 1.2 V, depending on the layer, so only the mean of many is a prediction. A state's shares are as our DFT code divides it among the atoms, and another division would give other shares.", "caution": "Some of these results are doubtful; see the notes after them.", "zero_of_the_shifts": "The blank only adds HfO₂ to HfO₂, which should shift nothing, yet its vacuum step lies 0.26 ± 0.05 V from that of the stack with no layer, for an unknown cause. So the zero of these shifts is unsure by about that much, and those from the blank were mostly more negative than the measured ones.", "threshold_shift_of_all_cells_V": {"mean": -0.546, "standard_error": 0.072, "cells": 128, "mean_from_the_stack_with_no_layer": -0.282}, "r2SCAN": {"vacuum_step_hafnia_less_silica_eV": -0.003, "slab_gap_eV": 3.224, "highest_filled_state_shares": {"O": 0.93, "Si": 0.0, "Hf": 0.03, "Sm": 0.0, "La": 0.04}, "lowest_empty_state_shares": {"O": 0.61, "Si": 0.37, "Hf": 0.0, "Sm": 0.0, "La": 0.01}, "threshold_shift_V": -0.995, "largest_force_left_eV_per_angstrom": 0.139, "dopants": {"La": {"effective_coordination_number": 4.88, "oxygen_bond_angstrom": 2.411, "share_of_its_oxygens_on_Si": 0.32, "share_of_its_oxygens_on_Hf": 0.73}, "Sm": {"effective_coordination_number": 5.95, "oxygen_bond_angstrom": 2.366, "share_of_its_oxygens_on_Si": 0.32, "share_of_its_oxygens_on_Hf": 0.68}}, "Si_O_Si_bridges": 41, "oxygens_on_one_Si": 13, "O_O_bonds": 0}, "structure_from_the_learned_potentials": {"cell_angstrom": [10.5, 10.5, 30.0], "elements": "O O Si Si Si Si O Si O O O Si O O O O O O O O Si Si Si Si O O O O O O O Si O O O O O O Si O Si O O O Si Si Si Si O O Si Si Si O O O Si O O O O O O Si Si Si O O O O O O Hf O O O Hf O Hf O O Hf Hf O Hf O O O O Hf O Hf Hf O O O O O O O O O O O O O O O O Hf O O Hf Hf O Hf O O O O Hf Hf Hf O Hf Hf Hf Hf O O O O O O Hf O O O O Hf Hf O O Hf Sm O O O La La O La O O O Sm O Sm Sm La O O O O", "tags": "01000011111001110101001001000010001001101101101111101111101100010011000011211122222122212221112211222121211111121222211212121221121122211211212111111111111111111111", "positions_angstrom": [[1.488, 1.186, 7.198], [3.56, 1.388, 10.214], [5.208, 3.607, 6.542], [2.001, 6.512, 8.763], [0.108, 1.765, 7.892], [2.524, 10.424, 6.972], [8.767, 2.235, 10.833], [0.044, 3.305, 15.171], [3.014, 5.768, 12.376], [0.491, 3.386, 11.566], [5.383, 5.036, 13.166], [10.142, 4.735, 8.192], [2.964, 9.984, 8.491], [9.123, 7.995, 10.751], [5.703, 1.398, 11.693], [9.59, 3.625, 16.431], [0.076, 7.246, 5.398], [10.127, 1.93, 14.38], [6.92, 10.474, 6.41], [10.166, 7.443, 15.836], [5.449, 0.636, 6.744], [6.545, 5.991, 6.683], [4.364, 4.896, 11.958], [3.738, 6.014, 6.407], [5.057, 3.62, 8.158], [6.724, 3.836, 10.136], [7.717, 6.801, 5.928], [5.443, 2.107, 6.065], [2.614, 6.814, 5.574], [1.752, 9.341, 6.04], [2.192, 7.069, 10.245], [5.653, 4.68, 9.221], [9.348, 0.839, 7.383], [1.266, 7.563, 7.766], [7.404, 10.013, 11.095], [9.539, 5.99, 7.372], [3.376, 6.123, 7.992], [4.841, 9.675, 10.526], [8.253, 3.765, 10.57], [9.103, 8.836, 6.513], [5.905, 10.284, 11.648], [0.365, 1.645, 9.481], [10.342, 3.314, 7.412], [3.746, 10.197, 19.153], [10.228, 4.543, 12.392], [9.23, 7.217, 6.327], [4.098, 1.813, 11.709], [2.555, 10.482, 18.04], [4.714, 5.307, 10.392], [9.129, 4.446, 9.405], [10.387, 1.983, 10.986], [4.172, 0.146, 9.369], [1.831, 6.728, 11.787], [8.634, 4.554, 11.969], [0.393, 5.95, 11.953], [1.529, 0.073, 14.352], [0.153, 0.556, 13.641], [7.96, 9.428, 8.607], [3.809, 3.369, 11.896], [9.54, 9.942, 13.623], [6.523, 4.466, 6.116], [3.907, 4.44, 5.979], [3.986, 0.092, 6.224], [8.232, 9.074, 10.137], [1.427, 7.761, 6.15], [8.323, 10.082, 7.181], [2.248, 6.262, 17.015], [5.648, 9.576, 13.062], [5.176, 6.732, 6.216], [1.083, 5.178, 8.803], [6.45, 5.825, 8.334], [5.37, 0.556, 8.364], [7.179, 1.761, 20.386], [8.031, 3.389, 19.762], [7.442, 4.275, 22.78], [4.456, 7.139, 18.513], [8.406, 9.561, 19.386], [9.18, 5.552, 20.954], [7.443, 8.056, 24.158], [0.447, 6.809, 22.577], [3.942, 4.28, 22.789], [5.693, 5.391, 23.063], [3.941, 8.059, 24.164], [4.028, 4.159, 18.058], [5.693, 0.147, 23.071], [0.442, 4.28, 22.789], [9.192, 1.51, 24.551], [3.241, 1.234, 17.245], [2.191, 1.515, 24.558], [3.942, 2.811, 24.182], [5.693, 1.512, 24.549], [0.288, 6.794, 20.501], [9.0, 4.283, 18.324], [2.058, 5.678, 20.83], [2.193, 9.207, 24.595], [2.192, 3.959, 24.602], [4.337, 9.951, 15.404], [2.43, 2.646, 20.194], [9.189, 3.955, 24.6], [0.445, 9.534, 22.779], [3.935, 1.562, 22.596], [6.836, 3.891, 17.369], [2.191, 6.764, 24.542], [5.372, 2.433, 19.654], [7.441, 1.557, 22.594], [0.113, 3.178, 19.122], [4.628, 3.129, 15.428], [7.338, 0.699, 18.732], [10.289, 4.48, 13.999], [6.353, 9.938, 15.068], [6.814, 8.495, 19.832], [3.93, 6.81, 22.578], [4.287, 7.999, 16.63], [0.444, 8.057, 24.163], [5.694, 9.203, 24.59], [2.192, 0.153, 23.076], [7.442, 9.53, 22.772], [9.266, 8.138, 20.604], [1.107, 0.43, 18.633], [3.941, 9.534, 22.779], [7.543, 6.754, 20.441], [0.442, 2.81, 24.183], [3.927, 1.288, 20.508], [9.194, 6.76, 24.531], [0.666, 1.533, 20.254], [9.192, 5.391, 23.063], [2.192, 5.397, 23.067], [5.554, 5.346, 18.29], [5.678, 0.341, 21.072], [5.696, 3.957, 24.601], [9.201, 0.574, 20.72], [2.149, 0.258, 21.067], [5.691, 6.763, 24.529], [0.444, 1.562, 22.596], [7.442, 2.808, 24.179], [1.478, 8.005, 19.444], [5.28, 6.062, 16.381], [9.191, 9.2, 24.588], [7.806, 8.549, 14.823], [8.065, 7.495, 16.52], [9.194, 0.147, 23.072], [0.043, 5.872, 18.588], [7.441, 6.803, 22.575], [0.86, 7.572, 17.463], [5.526, 2.108, 17.408], [7.73, 6.116, 18.423], [9.252, 8.615, 17.871], [1.618, 8.048, 12.648], [3.363, 5.154, 15.248], [6.87, 4.119, 14.931], [6.221, 8.675, 16.725], [9.597, 7.771, 13.572], [3.598, 7.482, 14.839], [3.474, 0.978, 12.918], [6.689, 1.231, 15.659], [3.242, 9.235, 13.578], [8.011, 5.907, 15.381], [3.082, 1.604, 15.113], [2.032, 4.438, 18.951], [3.758, 7.981, 20.402], [2.413, 9.074, 17.169], [0.368, 0.868, 12.013], [5.785, 5.774, 20.553], [1.644, 3.297, 15.426]]}, "structure_after_r2SCAN": {"cell_angstrom": [10.5, 10.5, 30.0], "elements": "O O Si Si Si Si O Si O O O Si O O O O O O O O Si Si Si Si O O O O O O O Si O O O O O O Si O Si O O O Si Si Si Si O O Si Si Si O O O Si O O O O O O Si Si Si O O O O O O Hf O O O Hf O Hf O O Hf Hf O Hf O O O O Hf O Hf Hf O O O O O O O O O O O O O O O O Hf O O Hf Hf O Hf O O O O Hf Hf Hf O Hf Hf Hf Hf O O O O O O Hf O O O O Hf Hf O O Hf Sm O O O La La O La O O O Sm O Sm Sm La O O O O", "tags": "01000011111001110101001001000010001001101101101111101111101100010011000011211122222122212221112211222121211111121222211212121221121122211211212111111111111111111111", "positions_angstrom": [[1.488, 1.186, 7.198], [3.55, 1.449, 10.099], [5.208, 3.607, 6.542], [2.001, 6.512, 8.763], [0.108, 1.765, 7.892], [2.524, 10.424, 6.972], [8.71, 2.201, 10.762], [-0.035, 3.445, 15.166], [2.983, 5.832, 12.348], [0.45, 3.286, 11.568], [5.384, 5.076, 13.056], [10.142, 4.735, 8.192], [2.964, 9.984, 8.491], [8.979, 7.973, 10.768], [5.618, 1.486, 11.644], [9.28, 3.625, 16.215], [0.076, 7.246, 5.398], [10.443, 2.005, 14.346], [6.92, 10.474, 6.41], [9.921, 7.397, 15.578], [5.449, 0.636, 6.744], [6.545, 5.991, 6.683], [4.317, 4.945, 11.906], [3.738, 6.014, 6.407], [5.057, 3.62, 8.158], [6.702, 3.83, 10.131], [7.717, 6.801, 5.928], [5.443, 2.107, 6.065], [2.614, 6.814, 5.574], [1.752, 9.341, 6.04], [2.18, 7.109, 10.224], [5.653, 4.68, 9.221], [9.348, 0.839, 7.383], [1.266, 7.563, 7.766], [7.358, 10.106, 11.053], [9.539, 5.99, 7.372], [3.376, 6.123, 7.992], [4.808, 9.698, 10.532], [8.232, 3.74, 10.532], [9.103, 8.836, 6.513], [5.864, 10.383, 11.618], [0.345, 1.606, 9.475], [10.342, 3.314, 7.412], [3.444, 10.201, 18.825], [10.218, 4.514, 12.322], [9.23, 7.217, 6.327], [4.003, 1.885, 11.612], [2.201, 10.509, 17.764], [4.692, 5.343, 10.342], [9.109, 4.439, 9.382], [10.315, 1.908, 10.971], [4.172, 0.146, 9.369], [1.755, 6.726, 11.748], [8.615, 4.496, 11.94], [0.355, 5.884, 11.775], [1.373, -0.098, 14.239], [0.0, 0.503, 13.638], [7.96, 9.428, 8.607], [3.715, 3.438, 11.803], [9.218, 10.096, 13.774], [6.523, 4.466, 6.116], [3.907, 4.44, 5.979], [3.986, 0.092, 6.224], [8.162, 9.103, 10.147], [1.427, 7.761, 6.15], [8.323, 10.082, 7.181], [1.911, 6.236, 16.795], [5.593, 9.691, 13.015], [5.176, 6.732, 6.216], [1.083, 5.178, 8.803], [6.45, 5.825, 8.334], [5.37, 0.556, 8.364], [6.856, 1.757, 20.136], [7.655, 3.431, 19.6], [7.097, 4.301, 22.497], [4.13, 7.19, 18.316], [8.091, 9.585, 18.998], [8.851, 5.582, 20.68], [7.098, 8.082, 23.876], [0.102, 6.835, 22.295], [3.597, 4.307, 22.507], [5.348, 5.418, 22.78], [3.596, 8.085, 23.882], [3.864, 4.334, 17.594], [5.348, 0.173, 22.789], [0.097, 4.306, 22.506], [8.847, 1.536, 24.269], [2.831, 1.333, 17.045], [1.846, 1.541, 24.276], [3.597, 2.837, 23.9], [5.348, 1.538, 24.267], [-0.037, 6.783, 20.2], [8.647, 4.276, 18.15], [1.738, 5.74, 20.53], [1.848, 9.233, 24.313], [1.847, 3.985, 24.32], [4.348, 10.224, 15.365], [2.089, 2.633, 19.887], [8.844, 3.981, 24.318], [0.1, 9.56, 22.497], [3.59, 1.588, 22.313], [6.643, 3.941, 17.161], [1.846, 6.791, 24.26], [5.036, 2.485, 19.396], [7.096, 1.583, 22.311], [-0.263, 3.132, 18.862], [4.474, 3.138, 15.145], [7.043, 0.78, 18.428], [10.312, 4.528, 13.914], [6.364, 10.104, 14.946], [6.512, 8.559, 19.516], [3.585, 6.836, 22.296], [4.299, 8.316, 16.624], [0.099, 8.083, 23.881], [5.349, 9.229, 24.308], [1.847, 0.179, 22.794], [7.097, 9.556, 22.49], [8.953, 8.187, 20.28], [0.739, 0.396, 18.363], [3.596, 9.56, 22.497], [7.269, 6.874, 20.225], [0.097, 2.836, 23.901], [3.593, 1.308, 20.219], [8.848, 6.786, 24.248], [0.325, 1.521, 19.981], [8.847, 5.417, 22.78], [1.847, 5.423, 22.785], [5.386, 5.431, 18.184], [5.333, 0.362, 20.784], [5.35, 3.983, 24.319], [8.848, 0.589, 20.426], [1.84, 0.237, 20.774], [5.346, 6.789, 24.247], [0.099, 1.588, 22.314], [7.097, 2.834, 23.897], [1.115, 8.06, 19.166], [5.518, 6.465, 16.387], [8.846, 9.226, 24.306], [7.463, 8.423, 14.601], [7.639, 7.347, 16.289], [8.849, 0.173, 22.79], [-0.277, 5.867, 18.318], [7.096, 6.83, 22.293], [0.579, 7.596, 17.179], [5.28, 2.078, 17.132], [7.485, 6.122, 18.262], [8.915, 8.555, 17.534], [1.471, 8.008, 12.627], [3.42, 5.302, 15.307], [6.878, 3.946, 14.701], [6.207, 9.009, 16.689], [9.355, 7.774, 13.48], [3.669, 7.628, 14.896], [3.281, 1.023, 12.731], [6.778, 1.441, 15.349], [3.184, 9.256, 13.485], [7.898, 5.854, 15.012], [2.692, 1.785, 14.896], [1.705, 4.42, 18.489], [3.276, 8.009, 20.176], [2.151, 9.12, 16.873], [0.167, 0.738, 11.982], [5.507, 5.809, 20.284], [1.48, 3.612, 15.701]]}, "notes_on_the_results": {"known_limit": "Where our DFT code holds a lanthanide's 4f shell in the core, it uses pslibrary's PAW files with an added f projector. That projector was set by agreement with VASP, so a repeat in VASP isn't wholly independent. "}, "run_times": ["melt and quench of 2 cells with the learned potential PET-MAD, 64 runs (164 atoms): 2,513 to 6,662 s each on 4 vCPUs (AMD EPYC, Intel Xeon).", "r²SCAN relaxation in our DFT code, 128 runs (164 atoms): 166 to 1,082 s each on 16 vCPUs (AMD EPYC, Intel Xeon).", "HSE06 single point in our DFT code, 4 runs (164 atoms): 564 to 1,004 s each on 16 vCPUs (AMD EPYC, Intel Xeon)."]}